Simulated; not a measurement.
{"formula": "Ca5Sb3", "space_group": "P6_3/mcm", "property": "optical response and colour of a metal", "method": {"name": "r²SCAN+rVV10", "program": "dft", "known_error": "In our tests on 21 metals, its reflectance near 633 nm missed the measured one by 4 percentage points in the median, but by 19 to 28 in copper, TiN and AuAl₂, and in an earlier test by 38 in VN."}, "notes": ["The spectrum is that of independent particles, without local fields or spin–orbit coupling. The free electrons' damping isn't calculated, but taken as 0.1 eV. The transitions between bands are smeared by 0.1 eV, and their lifetimes, which would smooth peaks and dips, are left out.", "A reflectance is a flat surface's at normal incidence, and the colour is that of its mirror reflection in daylight. They and ε are means over polarisations. The film is free-standing and has that mean ε, and the sunlight is AM1.5G. The sphere is far smaller than the wavelength, and a value for a range is a mean over photon energy. The dip is the lowest clear local minimum from 390 to 750 nm, and its place is only rough.", "These are the figures of the magnetic order that is given, and can change much with that order. The plasma energy and colour can be far off if the moments are false.", "The remaining notes are on the crystal's structure and ground state.", "A real form can lie above another if it is made at high pressure or temperature. DFT can also misrank two forms, as r²SCAN puts rutile above anatase, and hcp Co above bcc.", "r²SCAN+rVV10 can give a metal moments that are too large, or that the real one lacks, and can choose the wrong order."], "caution": "Some of these results are doubtful; see the notes after them.", "structure": {"cell": {"a": 9.012, "c": 6.939}, "sites": [["Ca", "4d", "1/3", "2/3", 0], ["Ca", "6g", 0.2519, 0, 0.25], ["Sb", "6g", 0.6114, 0, 0.25]], "relaxed_in": "r²SCAN+rVV10", "starting_structure": "a measured one from the Crystallography Open Database"}, "values": {"unscreened_plasma_energy_of_free_electrons_eV": null, "polarisation_of_plasmon_and_onset": "none, as they are those of the mean ε", "lowest_plasmon_eV": null, "interband_onset_eV": null, "reflectance_percent": {"450 nm": 39, "550 nm": 40, "633 nm": 36, "650 nm": 36}, "permittivity_at_633_nm": {"ε1": 14, "ε2": 5.7}, "dip_in_reflectance": {"wavelength_nm": 450, "reflectance_percent": 39}, "interband_ε2": {"0.5 eV": 1.2, "0.75 eV": 1.4, "1 eV": 3.3, "1.25 eV": 3.2, "1.5 eV": 5.0, "2 eV": 6.1, "3 eV": 14, "5 eV": 6.4}, "colour_CIELAB": {"L*": 69, "a*": -5, "b*": -1, "C*": 5}, "sunlight_absorbed_by_an_opaque_piece_percent": 64, "daylight_through_a_10_nm_film_percent": 35, "width_of_hyperbolic_range_eV": 0.0, "absorption_of_a_small_sphere_in_water_um2_per_um3": {"400 to 700 nm": 8.2, "700 to 1350 nm": 2.1}, "mean_interband_ε2_from_800_to_2500_nm": 2.8}, "ground_state": {"method": "r²SCAN+rVV10", "program": "dft", "energy_above_hull_meV_per_atom": 9, "magnetic_order": "ferromagnetic", "kind_of_order_is_decided_in_this_method": false}, "notes_on_the_results": {"notes": ["In this method it is a semimetal, whose few free carriers depend on how the Fermi level is smeared. Their plasma energy comes out about 0.6 eV (0.4 across c and 0.9 along c), which is too rough to count as a value, and the plasmon gets none either.", "Up to 8 eV, the mean ε₂ of the transitions between bands has local peaks of 16 at 2.5 eV and 16 at 3.2 eV. It is already over 1 at 0.3 eV, the lowest energy that is looked at, so no onset is given.", "The absorption of a small sphere of it in water has no strong, clear peak between 0.5 and 5 eV, but rises to 66 μm² per μm³ by 5 eV. The sphere's plasmon needs ε₁ near −3.5 and a small ε₂.", "From 3.36 eV to 4.14 eV, ε₁ is negative for one polarisation and positive for another, and that is the widest of several such stretches. But to count as hyperbolic it has to be larger in size than ε₂ in both, and no such range is 0.05 eV wide. Within that stretch it comes nearest at 3.88 eV, where ε is 1.7 + 9.4i across c and −3.4 + 11i along c.", "The remaining notes are on the crystal's structure and ground state.", "The crystal lies 9 meV per atom above another structure of this formula, one from the Materials Project in space group Pnma.", "The magnetic order is undecided, since a rougher run with opposed spins, which are slight within the atomic spheres, ended near or below parallel spins and wasn't followed up.", "The ground state's bands, in r²SCAN+rVV10, touch or overlap only slightly, and that functional can close a real gap."]}, "run_times": {"this_property": ["r²SCAN+rVV10 single point with independent-particle optics (16 atoms, 252 k-points, 181 empty bands, spin-polarised): 2.4 h on 16 vCPUs (AMD EPYC)."]}}